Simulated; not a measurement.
{"formula": "KAu3S2", "space_group": "P-3m1", "property": "orbital make-up of the electronic states", "method": {"name": "r²SCAN+rVV10, with Löwdin's projections of the states", "program": "our DFT code", "known_error": "In our tests on 61 crystals, our DFT code and VASP agreed within 0.05 eV on a centre and 1 point on a share nine times in ten, but another choice of orbitals often changes a share by 10 to 60% of itself, and typically moves a centre by 0.1 eV, or by 0.3 for an early metal's d and 0.7 for a metal's p."}, "notes": ["Our DFT code projects the states on free atoms' orbitals, made orthogonal by Löwdin's method, and our own script averages over energy, so counts and shares are approximate.", "A shell's centre is the mean energy of the middle 80% of its filled states, over all its element's atoms, and its marks are the means around their 10% and 90% points. Its count includes its share of the bonds, so a formally empty shell has one too.", "Energies are from the valence-band top, and states are counted down to −12 eV, or −17 for K 3p and S 3p. A shell may have gaps between its marks, so its centre is a mean and needn't be a level. Weight in a distant band can pull a mark far out, and the centre too.", "The shares of the highest filled and the lowest empty state are means over any states that are degenerate with them. Those within 0.3 eV can differ, since a flatter band nearby can outweigh that state.", "These states are calculated without spin–orbit coupling, which would split Au 5d.", "The remaining notes are on the crystal's structure and ground state.", "The gap in r²SCAN+rVV10 is typically 20 to 30% too narrow, by our tests.", "With spin–orbit coupling a gap in r²SCAN+rVV10 is usually too narrow, so it needn't be nearer the real one than the gap without."], "caution": "Some of these results are doubtful; see the notes after them.", "structure": {"cell": {"a": 5.961, "c": 4.959}, "sites": [["K", "1a", 0, 0, 0], ["Au", "3f", 0.5, 0, 0.5], ["S", "2d", "1/3", "2/3", 0.1791]], "relaxed_in": "r²SCAN+rVV10", "starting_structure": "a calculated one, made by putting other elements into a structure from the Materials Project or the Crystallography Open Database and relaxing it with the learned potential PET-OMat"}, "values": {"filled_shells": {"K 3p": {"electrons_per_atom": 6.0, "centre_eV": -14.46, "lower_mark_eV": -14.6, "upper_mark_eV": -14.3}, "Au 5d": {"electrons_per_atom": 9.6, "centre_eV": -3.85, "lower_mark_eV": -5.8, "upper_mark_eV": -2.1}, "S 3p": {"electrons_per_atom": 4.7, "centre_eV": -3.82, "lower_mark_eV": -6.6, "upper_mark_eV": -1.2}}, "shares_within_0.3_eV_of_the_valence_band_top_percent": {"Au 5d": 46, "S 3p": 34, "the rest": 19}, "shares_within_0.3_eV_of_the_conduction_band_bottom_percent": {"S 3p": 7, "Au 5d": 3, "the rest": 90}, "shares_of_the_highest_filled_state_percent": {"Au 5d": 47, "S 3p": 35, "the rest": 17}, "shares_of_the_lowest_empty_state_percent": {"S 3p": 3, "Au 5d": 3, "the rest": 94}}, "ground_state": {"method": "r²SCAN+rVV10", "program": "our DFT code", "energy_above_hull_meV_per_atom": 31, "magnetic_order": "none"}, "notes_on_the_results": {"notes": ["The highest energy at which K 3p holds most of the states is −14.34 eV, with no empty range between that and the next filled states.", "The rest of the states lies in shells that aren't named, such as most elements' outer s, or in no orbital, as between the atoms. At the conduction-band bottom it is so large that the named shells are a poor description. Most metals' empty p shells aren't projected on, so their neighbours' counts and shares take in part of that weight.", "The remaining notes are on the crystal's structure and ground state.", "The crystal lies 31 meV per atom above another structure of this formula, one from our own calculations in space group P2_1/m."]}, "run_times": {"this_property": ["Our DFT code, r²SCAN+rVV10 single point with density of states (6 atoms, 5×5×5 k-mesh, 11×11×11 k-mesh for the density of states): 8 s on 16 vCPUs (AMD EPYC)."]}}